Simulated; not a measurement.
{"formula": "C16H13BrOS", "space_group": "Cc", "property": "spin–orbit splittings at the band edges", "method": {"name": "r²SCAN with spin–orbit coupling", "program": "dft", "known_error": "In our tests on 11 semiconductors with no atom heavier than tellurium, r²SCAN's split-off energies were typically 5% under the measured ones (in Carrier and Wei, arXiv:cond-mat/0403409), while its gaps are usually too narrow, and its spin splittings have had only one test against measurement (Sakano et al., arXiv:1205.3005)."}, "notes": ["The bands, and so the gap, were made self-consistent with spin–orbit coupling, with no atom moved.", "Coordinates of k are in the reciprocal axes of the conventional cell."], "caution": "The crystal's structure or ground state is in some doubt; see the notes after the results.", "structure": {"cell": {"a": 33.617, "b": 6.817, "c": 5.784, "beta": 90.05}, "sites": [["C", "4a", 0, 0.17, 0], ["C", "4a", 0.006, 0.3305, 0.4377], ["C", "4a", 0.0369, 0.1906, 0.1013], ["C", "4a", 0.0407, 0.2695, 0.325], ["C", "4a", 0.0779, 0.2782, 0.45], ["C", "4a", 0.1145, 0.2325, 0.3707], ["C", "4a", 0.1484, 0.2314, 0.5297], ["C", "4a", 0.1891, 0.2364, 0.4283], ["C", "4a", 0.1962, 0.311, 0.2074], ["C", "4a", 0.2213, 0.1753, 0.5635], ["C", "4a", 0.2348, 0.328, 0.1243], ["C", "4a", 0.26, 0.1876, 0.4814], ["C", "4a", 0.266, 0.2653, 0.2621], ["C", "4a", 0.3846, 0.221, 0.6835], ["C", "4a", 0.4654, 0.2704, 0.6166], ["C", "4a", 0.4688, 0.1885, 0.8372], ["H", "4a", 0.0083, 0.3932, 0.6093], ["H", "4a", 0.0631, 0.1406, 0.0084], ["H", "4a", 0.0758, 0.3228, 0.6304], ["H", "4a", 0.1196, 0.1942, 0.1911], ["H", "4a", 0.1718, 0.3574, 0.0975], ["H", "4a", 0.2154, 0.117, 0.7343], ["H", "4a", 0.2403, 0.3888, 0.9546], ["H", "4a", 0.2848, 0.1383, 0.5859], ["H", "4a", 0.3554, 0.2477, 0.6078], ["H", "4a", 0.3881, 0.0648, 0.7197], ["H", "4a", 0.3877, 0.3072, 0.8415], ["H", "4a", 0.4429, 0.14, 0.9324], ["H", "4a", 0.4975, 0.3953, 0.3298], ["O", "4a", 0.1443, 0.2276, 0.7414], ["S", "4a", 0.4201, 0.3046, 0.473], ["Br", "4a", 0.3185, 0.2847, 0.1416]], "relaxed_in": "r²SCAN+rVV10", "starting_structure": "a measured one from the Crystallography Open Database"}, "values": {"r²SCAN_gap_without_the_coupling_eV": 1.87, "r²SCAN_gap_with_the_coupling_eV": 1.87, "valence_top_at": "zone-boundary point k = (1, 0, 0)", "conduction_bottom_at": "Γ", "valence_spin_splitting_meV": 0, "valence_spin_splitting_coefficient_α_eV_Å": "under 0.05", "conduction_spin_splitting_meV": 0, "conduction_spin_splitting_coefficient_α_eV_Å": "under 0.05"}, "ground_state": {"method": "r²SCAN+rVV10", "program": "dft", "energy_above_hull_meV_per_atom": 190, "magnetic_order": "none"}, "notes_on_the_results": {"notes": ["Without the coupling, neither edge is a threefold level that lies clear of the other bands, so no split-off energy is given.", "Spins at the valence edge: the band's two branches lie within 1 meV of each other. Near the zone-boundary point k = (1, 0, 0) they have no splitting that is linear in k, or one with a coefficient under 0.05 eV Å.", "Spins at the conduction edge: the band's two branches lie within 1 meV of each other. Near Γ they have no splitting that is linear in k, or one with a coefficient under 0.05 eV Å.", "The remaining notes are on the crystal's structure and ground state.", "In our tests on crystals of molecules, so narrow a gap in r²SCAN+rVV10 was typically 25 to 40% narrower than HSE06's, which may itself be too narrow."]}, "run_times": {"this_property": ["r²SCAN single point, 2 runs (64 atoms): 18 s (20 k-points) and 31 s (72 k-points) on 16 vCPUs (Intel Xeon).", "r²SCAN single point with band energies, 2 runs (64 atoms, 20 k-points): 9 s (bands at 10 k-points) and 34 s (bands at 33 k-points) on 16 vCPUs.", "r²SCAN+SOC single point with band energies (64 atoms, 20 k-points, with a search for the band edges over many further k-points): 82 s on 16 vCPUs (AMD EPYC).", "Together these used 46 vCPU-minutes."]}}